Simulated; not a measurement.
{"material": "Fd-3m NdPt₂(100) on Fm-3m YSe(100)", "family": "joints between two conductors", "design": {"substrate": "YSe", "film": "NdPt2", "fit": 1}, "method": "One abrupt interface between two stoichiometric slabs in vacuum, at 0 K, with the film strained to the substrate. Indices are on the axes of each space group's standard setting. Each crystal was relaxed beforehand in r²SCAN+rVV10 in VASP. The learned potential PET-MAD ranked its faces and endings, and with D3 chose the arrangement, and but for magnetic metals and some other magnets set the film's thinning and inner displacements and each slab's far face, which DFT holds as they are. r²SCAN+rVV10 in our DFT code (PAW, 480 eV, dipole correction) relaxed up to 6 Å on each side of the interface, and the same atoms of each slab alone, for up to three pairs of endings. The values are those of the pair with the highest work of separation less the cost of its two cuts, which is the potential's less what the bare slabs gain in DFT.", "check_against_measurements": {"summary": "The works were compared with published values for 30 pairs. The 6 pairs of solid elements, whose values rest on estimated surface energies, were 0.27 J/m² off (root mean square), but the 24 of a metal on a carbide, nitride or boride, mostly measured as liquid drops and then raised by 28% (the median by which the solid metals' calculated surface energies exceed their liquids' measured surface tensions), were 1.3 J/m² too high on average, and their differences hardly beat predicting none (1.15 against 1.26 J/m²). The work functions of 41 faces, nearly all of elements, were 0.31 eV off, and 0.11 eV too low on average. Works between other compounds, and the distance, are unchecked. About a fifth of the library was added after this comparison: most of its magnets, ordered alloys and semimetals, every crystal of over 24 atoms, and those with Pr, Nd or a noble gas.", "properties": {"work of separation": {"bar": "missed, with an error in a change of 1.18 J/m², against a bar of 0.45 and 1.44 for predicting no change", "least_change_taken_as_resolved": "1.45 J/m²"}, "contact potential": {"bar": "missed, with an error in a change of 0.41 eV, against a bar of 0.30 and 0.82 for predicting no change", "least_change_taken_as_resolved": "0.45 eV"}}}, "warnings": ["The 4f electrons of Nd are held in the core, as for a trivalent atom, by pslibrary's PAW files with an added f projector that was set by agreement with VASP.", "Nothing tests how far the two crystals would react in time, or whether this interface could be grown. Other faces, endings or oxygen contents can give very different values."], "substrate": {"formula": "YSe", "space_group": "Fm-3m", "lattice_lengths_A": [5.742, 5.742, 5.742], "face": "(100)", "cells_in_the_ending": 1, "outer_planes_before_relaxing": "YSe, YSe at 2.9 Å", "on_the_relaxed_bare_face": "each element's outermost atom lies at a depth of 0.0 Å for Se and 0.5 Å for Y", "bare_work_function_eV": 2.7}, "film": {"formula": "NdPt2", "space_group": "Fd-3m", "lattice_lengths_A": [7.74, 7.74, 7.74], "face": "(100)", "cells_in_the_ending": 1, "outer_planes_before_relaxing": "Pt₂, Nd at 1.0 Å, Pt₂ at 1.9 Å, Nd at 2.9 Å", "on_the_relaxed_bare_face": "each element's outermost atom lies at a depth of 0.0 Å for Pt and 0.5 Å for Nd", "note": "The lattice lengths are the unstrained crystal's, and the bare levels the strained film's.", "bare_work_function_eV": 4.32}, "fit": "5 cells of NdPt₂(100) on 9 of YSe(100), with [031] along [011], in 148.3 Å² and 180 atoms; the film is strained by −0.5% and −0.5% in the plane and +0.8% along its normal", "values": {"work_of_separation_J_per_m2": 1.78, "shortest_distance_across_A": 2.62, "contact_potential_eV": 1.62}, "standard_errors": {}, "definitions": {"work_of_separation_J_per_m2": "The energy to part the interface into two relaxed slabs, with the film still strained.", "shortest_distance_across_A": "The shortest distance between an atom of the substrate and one of the film.", "contact_potential_eV": "The film's work function less the substrate's, on the bare faces that join."}, "search": ["the learned potential PET-MAD, with D3's dispersion, relaxed 30 placings of 3 pairs of endings, and has a work of separation of 1.79 J/m² for this one", "YSe ends, before relaxing and in one cell of its face, in YSe, YSe at 2.9 Å", "NdPt₂ ends, before relaxing and in one cell of its face, in Pt₂, Nd at 1.0 Å, Pt₂ at 1.9 Å, Nd at 2.9 Å", "the potential has no spin, and was given La in place of Nd"], "other_endings": ["in the same DFT with NdPt₂ ending in Pt, Nd at 1.0 Å, Pt₂ at 1.9 Å, Nd at 2.9 Å (the cut goes through a plane of Pt₂, and leaves it partly filled, with Pt), which ranks 0.22 J/m² behind: contact potential +1.02 eV and work of separation 1.61 J/m², with a bare work function of 3.72 eV for NdPt₂ and Pt–Y nearest across (its joined cell's furthest atom, of Y, moved 2.54 Å; less sure, for a rearranged joined cell and the start of a reaction or of mixing)", "in the same DFT with NdPt₂ ending in Nd, Pt₂ at 1.0 Å, Nd at 1.9 Å, Pt₂ at 2.9 Å, which ranks 0.46 J/m² behind: contact potential +0.01 eV and work of separation 1.18 J/m², with a bare work function of 2.71 eV for NdPt₂ and Pt–Y nearest across (its joined cell's furthest atom, of Y, moved 1.20 Å; less sure, for a rearranged joined cell and a rearranged bare slab)"], "bonding": "shortest distance across 2.62 Å (Pt–Y, the film's atom first); contacts within 1.17 times their covalent radii and 0.7 Å of both atoms' shortest: Pt–Y 10.1 per nm² at 2.62–3.28 Å, Pt–Se 2.7 per nm² at 2.78–2.90 Å, Nd–Se 2.0 per nm² at 3.25–3.52 Å, Nd–Y 1.3 per nm² at 3.55–3.57 Å", "structure": {"cell_A": [[12.18, 0.0, 0.0], [0.0, 12.18, 0.0], [0.0, 0.0, 38.4]], "symbols": "Y Se Y Se Y Se Y Se Y Se Y Se Y Se Y Se Y Se Y Se Y Se Y Se Y Se Y Se Y Se Y Se Y Se Y Se Y Se Y Se Y Se Y Se Y Se Y Se Y Se Y Se Y Se Y Se Y Se Y Se Y Se Y Se Y Se Y Se Y Se Y Se Y Se Y Se Y Se Y Se Y Se Y Se Y Se Y Se Y Se Nd Pt Pt Nd Pt Pt Nd Pt Pt Nd Pt Pt Nd Pt Pt Nd Pt Pt Nd Pt Pt Nd Pt Pt Nd Pt Pt Nd Pt Pt Nd Pt Pt Nd Pt Pt Nd Pt Pt Nd Pt Pt Nd Pt Pt Nd Pt Pt Nd Pt Pt Nd Pt Pt Nd Pt Pt Nd Pt Pt Nd Pt Pt Nd Pt Pt Nd Pt Pt Nd Pt Pt Nd Pt Pt Nd Pt Pt Nd Pt Pt Nd Pt Pt Nd Pt Pt Nd Pt Pt", "substrate_atoms": 90, "positions_from_the_learned_potential_A": [[12.18, 12.18, 7.09], [2.03, 2.03, 6.69], [2.03, 2.02, 9.66], [12.18, 12.18, 9.81], [0.0, 0.0, 12.6], [2.03, 2.03, 12.6], [2.08, 2.06, 15.45], [0.05, 0.06, 15.51], [0.32, 0.23, 18.45], [2.32, 2.3, 18.3], [12.18, 4.06, 7.09], [2.03, 6.09, 6.69], [2.03, 6.08, 9.66], [12.18, 4.06, 9.81], [0.0, 4.06, 12.6], [2.03, 6.09, 12.6], [2.04, 6.1, 15.41], [0.01, 4.07, 15.55], [0.0, 4.04, 18.63], [1.97, 6.15, 18.27], [12.18, 8.12, 7.09], [2.03, 10.15, 6.69], [2.03, 10.14, 9.66], [12.18, 8.12, 9.81], [0.0, 8.12, 12.6], [2.03, 10.15, 12.6], [1.99, 10.13, 15.39], [12.14, 8.08, 15.55], [11.98, 8.04, 18.61], [1.86, 9.98, 18.2], [4.06, 12.18, 7.09], [6.09, 2.03, 6.69], [6.09, 2.02, 9.66], [4.06, 12.18, 9.81], [4.06, 0.0, 12.6], [6.09, 2.03, 12.6], [6.04, 1.99, 15.45], [4.03, 12.13, 15.55], [3.88, 11.91, 18.56], [5.82, 1.83, 18.31], [4.06, 4.06, 7.09], [6.09, 6.09, 6.69], [6.09, 6.08, 9.66], [4.06, 4.06, 9.81], [4.06, 4.06, 12.6], [6.09, 6.09, 12.6], [6.11, 6.12, 15.37], [4.09, 4.11, 15.57], [4.24, 4.46, 18.89], [6.27, 6.25, 18.15], [4.06, 8.12, 7.09], [6.09, 10.15, 6.69], [6.09, 10.14, 9.66], [4.06, 8.12, 9.81], [4.06, 8.12, 12.6], [6.09, 10.15, 12.6], [6.1, 10.15, 15.41], [4.06, 8.13, 15.51], [4.08, 8.13, 18.5], [6.17, 10.13, 18.3], [8.12, 12.18, 7.09], [10.15, 2.03, 6.69], [10.15, 2.02, 9.66], [8.12, 12.18, 9.81], [8.12, 0.0, 12.6], [10.15, 2.03, 12.6], [10.15, 2.03, 15.42], [8.12, 0.0, 15.57], [8.15, 0.05, 18.66], [10.17, 2.04, 18.26], [8.12, 4.06, 7.09], [10.15, 6.09, 6.69], [10.15, 6.08, 9.66], [8.12, 4.06, 9.81], [8.12, 4.06, 12.6], [10.15, 6.09, 12.6], [10.1, 6.05, 15.44], [8.07, 4.01, 15.52], [7.83, 3.83, 18.49], [9.95, 5.88, 18.3], [8.12, 8.12, 7.09], [10.15, 10.15, 6.69], [10.15, 10.14, 9.66], [8.12, 8.12, 9.81], [8.12, 8.12, 12.6], [10.15, 10.15, 12.6], [10.21, 10.2, 15.44], [8.17, 8.16, 15.55], [8.32, 8.2, 18.57], [10.36, 10.36, 18.3], [11.45, 5.64, 31.71], [8.99, 7.43, 30.74], [11.51, 8.7, 30.74], [1.72, 6.84, 29.77], [10.87, 6.83, 28.84], [12.07, 4.41, 28.82], [0.51, 9.29, 27.8], [0.51, 6.24, 26.83], [10.25, 5.02, 26.83], [10.25, 8.07, 25.84], [2.36, 5.63, 24.8], [1.13, 8.07, 24.83], [11.55, 5.73, 23.87], [9.04, 7.41, 22.88], [11.44, 8.76, 22.87], [1.87, 6.66, 21.49], [11.07, 6.94, 20.95], [12.08, 4.45, 21.23], [1.71, 0.76, 31.71], [11.42, 2.56, 30.74], [1.76, 3.83, 30.74], [4.15, 1.97, 29.77], [1.12, 1.96, 28.84], [2.33, 11.72, 28.82], [2.95, 4.41, 27.8], [2.95, 1.37, 26.83], [0.51, 0.15, 26.83], [0.53, 3.18, 25.8], [4.74, 0.74, 24.89], [3.6, 3.19, 24.87], [1.72, 0.73, 23.76], [11.5, 2.52, 22.98], [1.84, 3.61, 22.89], [4.23, 1.89, 21.53], [0.84, 1.85, 20.85], [2.3, 11.76, 20.87], [6.58, 3.2, 31.71], [4.12, 5.0, 30.74], [6.63, 6.26, 30.74], [9.02, 4.41, 29.77], [5.99, 4.4, 28.84], [7.2, 1.98, 28.82], [7.82, 6.85, 27.8], [7.82, 3.8, 26.83], [5.38, 2.59, 26.83], [5.38, 5.64, 25.8], [9.69, 3.22, 24.88], [8.46, 5.63, 24.83], [6.6, 3.23, 23.78], [4.19, 4.9, 22.83], [6.59, 6.26, 22.9], [9.17, 4.48, 21.7], [6.12, 4.4, 20.94], [7.47, 2.08, 20.88], [9.02, 10.51, 31.71], [6.55, 0.12, 30.74], [9.07, 1.39, 30.74], [11.46, 11.72, 29.77], [8.43, 11.7, 28.84], [9.63, 9.29, 28.82], [10.25, 1.98, 27.8], [10.25, 11.11, 26.83], [7.82, 9.89, 26.83], [7.8, 0.78, 25.81], [12.04, 10.49, 24.86], [10.83, 0.72, 24.88], [8.94, 10.4, 23.87], [6.51, 0.31, 22.93], [9.02, 1.41, 22.99], [11.34, 11.65, 21.71], [8.42, 11.66, 21.23], [9.39, 9.17, 20.9], [4.15, 8.07, 31.71], [1.68, 9.87, 30.74], [4.2, 11.13, 30.74], [6.59, 9.28, 29.77], [3.56, 9.27, 28.84], [4.76, 6.85, 28.82], [5.38, 11.72, 27.8], [5.38, 8.68, 26.83], [2.94, 7.46, 26.83], [2.95, 10.48, 25.8], [7.2, 8.05, 24.86], [5.96, 10.47, 24.8], [4.16, 8.04, 23.73], [1.69, 9.94, 22.91], [4.13, 11.2, 22.86], [6.38, 9.54, 21.49], [3.5, 9.25, 21.0], [4.76, 6.8, 20.92]], "relaxed_positions_A": [[12.18, 12.18, 7.09], [2.03, 2.03, 6.69], [2.03, 2.02, 9.66], [12.18, 12.18, 9.81], [0.0, 0.0, 12.6], [2.03, 2.03, 12.6], [2.06, 2.04, 15.51], [0.03, 0.04, 15.48], [0.27, 0.19, 18.38], [2.28, 2.28, 18.36], [12.18, 4.06, 7.09], [2.03, 6.09, 6.69], [2.03, 6.08, 9.66], [12.18, 4.06, 9.81], [0.0, 4.06, 12.6], [2.03, 6.09, 12.6], [2.03, 6.1, 15.46], [0.0, 4.07, 15.52], [-0.02, 4.03, 18.58], [1.95, 6.14, 18.32], [12.18, 8.12, 7.09], [2.03, 10.15, 6.69], [2.03, 10.14, 9.66], [12.18, 8.12, 9.81], [0.0, 8.12, 12.6], [2.03, 10.15, 12.6], [1.99, 10.14, 15.45], [12.14, 8.09, 15.53], [11.96, 8.06, 18.55], [1.88, 10.0, 18.26], [4.06, 12.18, 7.09], [6.09, 2.03, 6.69], [6.09, 2.02, 9.66], [4.06, 12.18, 9.81], [4.06, 0.0, 12.6], [6.09, 2.03, 12.6], [6.04, 2.01, 15.53], [4.04, 12.14, 15.53], [3.91, 11.96, 18.52], [5.83, 1.88, 18.42], [4.06, 4.06, 7.09], [6.09, 6.09, 6.69], [6.09, 6.08, 9.66], [4.06, 4.06, 9.81], [4.06, 4.06, 12.6], [6.09, 6.09, 12.6], [6.13, 6.13, 15.4], [4.08, 4.11, 15.58], [4.19, 4.43, 18.93], [6.24, 6.24, 18.19], [4.06, 8.12, 7.09], [6.09, 10.15, 6.69], [6.09, 10.14, 9.66], [4.06, 8.12, 9.81], [4.06, 8.12, 12.6], [6.09, 10.15, 12.6], [6.09, 10.14, 15.47], [4.05, 8.13, 15.49], [4.06, 8.12, 18.48], [6.15, 10.13, 18.36], [8.12, 12.18, 7.09], [10.15, 2.03, 6.69], [10.15, 2.02, 9.66], [8.12, 12.18, 9.81], [8.12, 0.0, 12.6], [10.15, 2.03, 12.6], [10.15, 2.04, 15.47], [8.12, 0.01, 15.54], [8.13, 0.07, 18.59], [10.15, 2.04, 18.31], [8.12, 4.06, 7.09], [10.15, 6.09, 6.69], [10.15, 6.08, 9.66], [8.12, 4.06, 9.81], [8.12, 4.06, 12.6], [10.15, 6.09, 12.6], [10.09, 6.05, 15.49], [8.07, 4.02, 15.49], [7.87, 3.89, 18.42], [9.96, 5.9, 18.36], [8.12, 8.12, 7.09], [10.15, 10.15, 6.69], [10.15, 10.14, 9.66], [8.12, 8.12, 9.81], [8.12, 8.12, 12.6], [10.15, 10.15, 12.6], [10.19, 10.19, 15.52], [8.16, 8.16, 15.5], [8.31, 8.21, 18.43], [10.34, 10.38, 18.39], [11.45, 5.61, 31.52], [8.99, 7.41, 30.55], [11.51, 8.68, 30.55], [1.72, 6.82, 29.58], [10.87, 6.81, 28.64], [12.07, 4.39, 28.63], [0.51, 9.26, 27.6], [0.51, 6.22, 26.63], [10.25, 5.0, 26.63], [10.25, 8.05, 25.7], [2.34, 5.62, 24.64], [1.11, 8.06, 24.7], [11.51, 5.69, 23.78], [9.03, 7.44, 22.75], [11.45, 8.71, 22.76], [1.83, 6.72, 21.51], [11.04, 6.88, 20.87], [12.07, 4.44, 21.16], [1.71, 0.74, 31.52], [11.43, 2.54, 30.55], [1.76, 3.8, 30.55], [4.15, 1.95, 29.58], [1.12, 1.94, 28.64], [2.33, 11.7, 28.63], [2.95, 4.39, 27.6], [2.95, 1.35, 26.63], [0.51, 0.13, 26.63], [0.53, 3.16, 25.66], [4.76, 0.72, 24.75], [3.58, 3.2, 24.76], [1.74, 0.72, 23.7], [11.53, 2.45, 22.84], [1.82, 3.61, 22.79], [4.22, 1.87, 21.55], [0.93, 1.87, 20.76], [2.35, 11.74, 20.84], [6.58, 3.18, 31.52], [4.12, 4.97, 30.55], [6.63, 6.24, 30.55], [9.02, 4.39, 29.58], [5.99, 4.37, 28.64], [7.2, 1.96, 28.63], [7.82, 6.83, 27.6], [7.82, 3.78, 26.63], [5.38, 2.57, 26.63], [5.38, 5.61, 25.67], [9.71, 3.2, 24.71], [8.46, 5.61, 24.67], [6.6, 3.19, 23.73], [4.18, 4.87, 22.73], [6.57, 6.24, 22.83], [9.16, 4.4, 21.71], [6.14, 4.37, 20.91], [7.38, 1.99, 20.8], [9.02, 10.49, 31.52], [6.55, 0.1, 30.55], [9.07, 1.37, 30.55], [11.46, 11.7, 29.58], [8.43, 11.68, 28.64], [9.64, 9.26, 28.63], [10.25, 1.96, 27.6], [10.25, 11.09, 26.63], [7.82, 9.87, 26.63], [7.81, 0.74, 25.68], [12.04, 10.47, 24.71], [10.8, 0.7, 24.72], [9.0, 10.4, 23.78], [6.55, 0.24, 22.82], [8.99, 1.42, 22.84], [11.37, 11.7, 21.69], [8.43, 11.59, 21.14], [9.51, 9.15, 20.75], [4.15, 8.05, 31.52], [1.68, 9.85, 30.55], [4.2, 11.11, 30.55], [6.59, 9.26, 29.58], [3.56, 9.25, 28.64], [4.76, 6.83, 28.63], [5.38, 11.7, 27.6], [5.38, 8.65, 26.63], [2.95, 7.44, 26.63], [2.95, 10.48, 25.67], [7.22, 8.03, 24.73], [5.98, 10.46, 24.66], [4.16, 8.02, 23.69], [1.7, 9.94, 22.82], [4.15, 11.16, 22.78], [6.47, 9.35, 21.52], [3.57, 9.23, 20.98], [4.73, 6.75, 20.88]], "largest_force_eV_per_A": 0.044}, "run_times": ["structure search with the learned potential PET-MAD and D3 (180 atoms): 477 s on 16 vCPUs (AMD EPYC).", "r²SCAN+rVV10 relaxation of a slab in our DFT code, 7 runs (90 to 180 atoms): 179 to 944 s each on 16 vCPUs (AMD EPYC).", "r²SCAN+rVV10 single point of a slab in our DFT code, 3 runs (180 atoms): 399 to 474 s each on 60 vCPUs (AMD EPYC).", "r²SCAN+rVV10 single point of a slab in our DFT code, 4 runs (90 atoms): 159 to 332 s each on 16 vCPUs (AMD EPYC)."]}